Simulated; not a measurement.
{"formula": "Zr2CrNiIr2Al2", "space_group": "P-4m2", "property": "Mössbauer parameters", "of": {"nucleus": "193Ir"}, "method": {"name": "r²SCAN", "program": "dft", "known_error": "These runs use the DFT code's usual PAW data, as the ground state did."}, "notes": ["The hyperfine field rests on the calculated magnetic order, leaves out its orbital and dipolar parts, which can be as large, and isn't given as a value. It has hardly been tested at this nucleus, and may be several times off.", "Spin–orbit coupling is left out, which can move the gradients at and beside Ir. In our tests it moved some heavy elements' by next to nothing, and Bi's in Bi₂Se₃ by over half.", "The gradients are those of the magnetic state, whose order, uneven filling of the orbitals or slight distortion can give a site a gradient or an asymmetry that the structure's symmetry forbids.", "The remaining notes are on the crystal's structure and ground state.", "r²SCAN puts the magnetic metals Cr, Fe and Co too low in energy beside many of their compounds, so one that has been made can seem unstable, most of all where that element is among its competing phases.", "r²SCAN can give a metal moments that are too large, or that the real one lacks, and can choose the wrong order."], "caution": "Some of these results are doubtful; see the notes after them.", "values": {"sites": {"Ir1": {"isomer_shift_mm_per_s": 0.71, "quadrupole_splitting_mm_per_s": 0.89, "Vzz_1e21_V_per_m2": 5.74, "asymmetry": 0, "Vzz_axis": "along c", "contact_hyperfine_field_T": null}, "Ir2": {"isomer_shift_mm_per_s": 1.06, "quadrupole_splitting_mm_per_s": -0.19, "Vzz_1e21_V_per_m2": -1.22, "asymmetry": 0, "Vzz_axis": "along c", "contact_hyperfine_field_T": null}}, "mean_isomer_shift_mm_per_s": 0.89}, "structure": {"cell": {"a": 4.316, "c": 6.685}, "sites": [["Zr", "2g", 0, 0.5, 0.2558], ["Cr", "1a", 0, 0, 0], ["Ni", "1c", 0.5, 0.5, 0.5], ["Ir", "1b", 0.5, 0.5, 0], ["Ir", "1d", 0, 0, 0.5], ["Al", "2g", 0, 0.5, 0.7415]], "relaxed_in": "r²SCAN", "starting_structure": "a calculated one from the Open Quantum Materials Database"}, "ground_state": {"method": "r²SCAN", "program": "dft", "energy_above_hull_meV_per_atom": 62, "magnetic_order": "ferrimagnetic"}, "notes_on_the_results": {"notes": ["The parameters are for atoms at rest. Velocities are for the γ ray of 73 keV. The splitting has the sign of eQVzz, for the ground level's tabulated quadrupole moment Q of +751 mb (Stone, IAEA, INDC(NDS)-0833, 2021). A site's number counts its element's sites in the structure's order.", "At Ir1 the calculation gives a contact hyperfine field of −64.2 T, counted as positive along the crystal's net spin moment.", "At Ir2, a coarser mesh of k-points changes the quadrupole splitting by 0.03 mm/s.", "At Ir2 the calculation gives a contact hyperfine field of −55.8 T, counted as positive along the crystal's net spin moment.", "By Löwdin's projections in the DFT code, Ir1's d orbitals hold 8.02 electrons, and dxy + dx²−y² − (dxz + dyz)/2 − dz² is −0.05, with z along the axis of Vzz; Ir2's d orbitals hold 8.04 electrons, and dxy + dx²−y² − (dxz + dyz)/2 − dz² is −0.03, with z along the axis of Vzz. These counts move charge from anions to cations, so they compare only between sites with like neighbours, and to about 0.03 electron. A positive imbalance makes Vzz more positive, but uneven p orbitals, which aren't counted, often outweigh it.", "The isomer shift is against Ir metal, from the density at the nucleus by a straight line that is fitted to the measured shifts of 7 sites. So few sites make the known error itself unsure, and five of them are complex ions, which we calculated in salts of our own choice."]}, "run_times": {"this_property": ["r²SCAN single point with electric field gradients (8 atoms, 3,136 k-points, spin-polarised): 3.0 min on 4 vCPUs (Intel Xeon).", "r²SCAN single point with electric field gradients on a coarser k-mesh as a check (8 atoms, 1,452 k-points, spin-polarised): 3.3 min on 4 vCPUs (Intel Xeon).", "r²SCAN single point (8 atoms, 640 k-points, spin-polarised): 2.4 min on 4 vCPUs (Intel Xeon).", "Together these used 35 vCPU-minutes."]}}